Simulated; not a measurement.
{"formula": "BaZnGe", "space_group": "P6_3/mmc", "property": "Seebeck coefficient against doping and temperature", "of": {"carriers": "holes"}, "method": {"name": "Boltzmann equation at a constant relaxation time, on HSE06's bands with spin–orbit coupling, as our own script fitted them to its levels and r²SCAN's", "program": "The DFT code and BoltzTraP2 26.3.1", "known_error": "In our tests on five undoped semimetals at 300 K, it had the wrong sign in two, and missed the measured coefficients by 8 to 79 μV/K, while it gave another, Fe₂VAl, a false gap of about 1 eV. In later tests with the DFT code on ScAs and WSi₂, whose bands overlap by over 1 eV, it had the right signs, and missed their small coefficients by up to 7 μV/K. Our only test on a doped crystal whose bands overlap by over 0.1 eV in r²SCAN was Cu₃SbSe₄, which is really a semiconductor, and there it missed measured coefficients by up to 370 μV/K. Our checks add no k-points between the lines that a note describes, so a value can occasionally be off by several times what they show, above all where many bands cross near an edge, as in a supercell."}, "notes": ["Each mass is that of one parabolic band with as many holes and the same conductivity or Seebeck coefficient. Those are of the holes alone, and count the undoped crystal's own among them.", "The values without an axis are for grains of all orientations side by side.", "While one sign of carrier conducts, the coefficient depends on how the relaxation time changes with energy, and not on its length. The second set of values has scattering in proportion to the density of states, which in doped crystals missed measurements by more, nearly always falling short, and sometimes had the wrong sign. Among undoped semimetals it had the measured sign in CoSi, NbP, NbAs, TaAs and ScAs, but on r²SCAN's bands not in Fe₂VAl.", "Doping only moves the Fermi level in the static crystal's bands, which is crude at 10²¹ per cm³. Phonon drag and polarons are left out, and whether the crystal can be so doped or so heated isn't calculated."], "caution": "Some of these results are doubtful; see the notes after them.", "structure": {"cell": {"a": 4.424, "c": 9.782}, "sites": [["Ba", "2a", 0, 0, 0], ["Zn", "2c", "1/3", "2/3", 0.25], ["Ge", "2d", "1/3", "2/3", 0.75]], "relaxed_in": "r²SCAN", "starting_structure": "a measured one from the Crystallography Open Database"}, "values": {"net_doping_per_cm3": [1e+18, 1e+19, 1e+20, 1e+21], "seebeck_coefficient_microvolt_per_K": {"300 K": [-2, -2, 1, 12], "600 K": [-2, -2, 2, 26], "900 K": [-1, 0, 4, 38]}, "seebeck_coefficient_with_scattering_by_density_of_states_microvolt_per_K": {"300 K": [11, 11, 13, -15], "600 K": [22, 22, 23, -11], "900 K": [27, 26, 26, -4]}, "seebeck_coefficient_by_axis_microvolt_per_K": {"a": {"300 K": [2, 2, 5, 13], "600 K": [6, 6, 9, 29], "900 K": [10, 10, 14, 43]}, "c": {"300 K": [-28, -28, -28, -8], "600 K": [-53, -53, -53, -27], "900 K": [-72, -72, -72, -44]}}, "conductivity_over_relaxation_time_1e18_per_ohm_m_s": {"300 K": [51, 51, 51, 67], "600 K": [53, 53, 53, 68], "900 K": [56, 56, 56, 69]}, "conductivity_over_relaxation_time_by_axis_1e18_per_ohm_m_s": {"a": {"300 K": [66, 66, 67, 96], "600 K": [69, 69, 70, 96], "900 K": [73, 73, 74, 98]}, "c": {"300 K": [21, 21, 19, 10], "600 K": [21, 21, 20, 10], "900 K": [22, 22, 20, 11]}}, "undoped_seebeck_coefficient_microvolt_per_K": {"300 K": -2, "600 K": -2, "900 K": -1}, "undoped_seebeck_coefficient_with_scattering_by_density_of_states_microvolt_per_K": {"300 K": 11, "600 K": 22, "900 K": 27}, "undoped_seebeck_coefficient_by_axis_microvolt_per_K": {"a": {"300 K": 2, "600 K": 6, "900 K": 10}, "c": {"300 K": -28, "600 K": -53, "900 K": -72}}, "undoped_conductivity_over_relaxation_time_1e18_per_ohm_m_s": {"300 K": 51, "600 K": 53, "900 K": 56}, "undoped_conductivity_over_relaxation_time_by_axis_1e18_per_ohm_m_s": {"a": {"300 K": 66, "600 K": 69, "900 K": 73}, "c": {"300 K": 21, "600 K": 21, "900 K": 22}}, "undoped_carriers_of_each_sign_per_cm3": {"300 K": 3.1e+20, "600 K": 3.4e+20, "900 K": 3.9e+20}, "fermi_level_below_the_valence_band_top_eV": {"300 K": [0.45, 0.45, 0.47, 0.72], "600 K": [0.46, 0.46, 0.48, 0.71], "900 K": [0.46, 0.47, 0.49, 0.7]}, "conductivity_mass_in_electron_masses": {"300 K": [0.3, 0.3, 0.31, 0.42], "600 K": [0.31, 0.31, 0.32, 0.43], "900 K": [0.33, 0.33, 0.34, 0.45]}, "seebeck_mass_in_electron_masses": {"300 K": [0.49, 0.5, 0.53, 0.42], "600 K": [0.49, 0.5, 0.51, 0.54], "900 K": [0.51, 0.51, 0.51, 0.63]}, "highest_power_factor_over_relaxation_time_1e10_W_per_m_K2_s": {"300 K": 0.93, "600 K": 4.5, "900 K": 10}, "doping_at_that_power_factor_per_cm3": {"300 K": 1e+21, "600 K": 1e+21, "900 K": 1e+21}, "seebeck_coefficient_at_that_power_factor_microvolt_per_K": {"300 K": 12, "600 K": 26, "900 K": 38}, "overlap_of_these_bands_eV": 0.66}, "ground_state": {"method": "r²SCAN", "program": "dft", "energy_above_hull_meV_per_atom": 0, "magnetic_order": "none"}, "notes_on_the_results": {"notes": ["The bands are r²SCAN's, corrected by a fit to HSE06's own levels at 67 k-points. Near the edges the fit misses a point that is left out of it by about 27 meV, on average.", "The bands have an overlap of 0.66 eV, against an overlap of 0.78 eV in r²SCAN with spin–orbit coupling. A narrow gap or an overlap can change much with the method, and these results with it.", "Within 0.3 eV of their top, the valence bands have maxima at a point near k = (0, 0, 0.06) (2 valleys) and at Γ (one valley, 0.13 eV lower). Here k is in the reciprocal axes of the conventional cell. Valleys with a barrier of under 15 meV between them count as one. Where two bands cross, the interpolation can make the crossing look like a valley.", "The sums count the calculated bands' states within 1.2 eV of the band edges, with BoltzTraP2's limit on the Fermi function's argument (fd._FD_XMAX) set to 60. For the second set, our script finds the mean squared velocity at each energy in bins of 0.005 meV, on up to eight randomly shifted k-meshes.", "BoltzTraP2 interpolated the bands from 1,659 k-points that symmetry leaves distinct, and misses further points in and around the overlap by about 2 meV. The crystal's lattice planes lie up to 9.8 Å apart, so each k-point near a band edge was put on a line of 16 across the zone, at right angles to those planes. As a check, the sums were repeated with lines of half as many, and with a Fourier series that is smoother from one line to the next, and on a coarser mesh of the interpolated bands, each time with other random shifts. That changes the given tables of Seebeck coefficients and conductivities by 3% or less, with a coefficient's size taken as at least 86 μV/K and at most 500.", "If the real crystal has a gap, even HSE06 may leave it too narrow or closed, since the structure was relaxed without one, which can move the bonds that set it.", "The undoped crystal's own electrons and holes change the coefficient by 10 μV/K or more up to 10²⁰ per cm³ at 300 K, up to 10²⁰ at 600 K and up to 10²¹ at 900 K, and the second set's often at heavier doping and lower temperature too. Those values, of which some even have their sign reversed, hang on the overlap, and on giving electrons and holes the same relaxation time.", "The undoped values hang on the overlap, and the coefficient above all on the assumption that electrons and holes have the same relaxation time. At 300, 600 and 900 K the two sets disagree even in its sign, so the bands alone don't settle it.", "The highest power factor is sought among the dopings of 10¹⁷ to 10²¹ per cm³ that give the coefficient the carriers' own sign, and leave the Fermi level within 0.5 eV of the overlap. At 300, 600 and 900 K it is still rising at one of those limits. At 300, 600 and 900 K its coefficient is under 100 μV/K in size, so the carriers' own conduction of heat would leave a poor thermoelectric."]}, "run_times": {"this_property": ["r²SCAN+SOC single point with band energies, 16 runs (6 atoms, 500 k-points): from 10 s (bands at 8 k-points) to 48 s (bands at 170 k-points) on 16 vCPUs, summing to 6.1 min.", "Gaussian-process model of a hybrid's correction to the bands, 5 runs: 1 to 2 s each on 4 vCPUs (Intel Xeon), summing to 9 s.", "HSE06+SOC single point with band energies, 4 runs (6 atoms, 50 k-points, light settings): from 5.7 min (bands at 13 k-points) to 7.1 min (bands at 18 k-points) on 16 vCPUs (AMD EPYC), summing to 25 min.", "BoltzTraP2, band interpolation and Boltzmann transport, 4 runs (6 atoms, 8 bands): from 50 s to 91 s (both of those: 1,659 irreducible k-points) on 4 vCPUs, summing to 5.0 min.", "BoltzTraP2, band interpolation and search for valleys (6 atoms, 8 bands, 642 irreducible k-points): 29 s on 4 vCPUs (Intel Xeon).", "Together these used 8.8 vCPU-hours."]}}